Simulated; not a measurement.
{"formula": "Ba2PtAg", "space_group": "Amm2", "property": "electric field gradients and quadrupole couplings", "method": {"name": "r²SCAN", "program": "dft", "known_error": "These runs use's own PAW data, which differ from the ground state's."}, "notes": ["The gradients are for atoms at rest. Vzz is the tensor's principal value of largest size. A coupling is the size of eQVzz/h, for the isotope's tabulated quadrupole moment Q (Stone, IAEA, INDC(NDS)-0833, 2021). A site's number counts its element's sites in the structure's order.", "Spin–orbit coupling is left out, which can move the gradients at and beside Pt. In our tests it moved some heavy elements' by next to nothing, and Bi's in Bi₂Se₃ by over half.", "We haven't compared a gradient at Pt with measurement, so the known error doesn't cover it."], "caution": "Some of these results are doubtful; see the notes after them.", "structure": {"cell": {"a": 4.765, "b": 4.515, "c": 12.037}, "sites": [["Ba", "2a", 0, 0, 0], ["Ba", "2b", 0.5, 0, 0.2756], ["Pt", "2a", 0, 0, 0.7121], ["Ag", "2b", 0.5, 0, 0.5722]], "relaxed_in": "r²SCAN", "starting_structure": "a calculated one, made by putting other elements into a structure from the Materials Project or the Crystallography Open Database and relaxing it with the learned potential PET-OMat"}, "values": {"sites": {"Ba1": {"Vzz_1e21_V_per_m2": 2.41, "asymmetry": 0.37, "isotope": "137Ba", "quadrupole_coupling_size_MHz": 13.7, "highest_NQR_line_MHz": 7.02}, "Ba2": {"Vzz_1e21_V_per_m2": 5.11, "asymmetry": 0.68, "isotope": "137Ba", "quadrupole_coupling_size_MHz": 29.2, "highest_NQR_line_MHz": 15.7}, "Pt": {"Vzz_1e21_V_per_m2": 12.4, "asymmetry": 0.44, "Vzz_axis": "along b"}, "Ag": {"Vzz_1e21_V_per_m2": 7.86, "asymmetry": 0.5}}}, "ground_state": {"method": "r²SCAN", "program": "dft", "energy_above_hull_meV_per_atom": 39, "magnetic_order": "none"}, "notes_on_the_results": {"notes": ["By Löwdin's projections in the DFT code, Pt's d orbitals hold 9.26 electrons, and dxy + dx²−y² − (dxz + dyz)/2 − dz² is −0.01, with z along the axis of Vzz. These counts move charge from anions to cations, so they compare only between sites with like neighbours, and to about 0.03 electron. A positive imbalance makes Vzz more positive, but uneven p orbitals, which aren't counted, often outweigh it.", "The gradient at Pt is what is left of large parts that cancel.", "At Ba1, Ba2 and Ag, a coarser mesh of k-points may change the gradient by up to a quarter, or by 0.04 × 10²¹ V/m² where it is small.", "The remaining notes are on the crystal's structure and ground state.", "Another structure of this formula, one from Alexandria in space group P2_1/m, lies 15 meV per atom below the crystal."]}, "run_times": {"this_property": ["r²SCAN single point with electric field gradients (4 atoms, 8,400 k-points): 85 s on 16 vCPUs (Intel Xeon).", "r²SCAN single point with electric field gradients on a coarser k-mesh as a check (4 atoms, 3,240 k-points): 1.8 min on 4 vCPUs (Intel Xeon).", "r²SCAN single point (4 atoms, 1,600 k-points): 35 s on 4 vCPUs (AMD EPYC).", "Together these used 32 vCPU-minutes."]}}